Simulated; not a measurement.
{"formula": "CoTa2O6", "space_group": "P4_2/mnm", "property": "surface energy and band edges", "of": {"face": "(1 0 0)", "termination": "3 O, with CoTa2 at 0.95 Å beneath it as cut"}, "method": {"name": "r²SCAN+U (U = 2.3 eV on Co) on a slab", "program": "dft", "known_error": "Magnets with a gap are untested, and on ten faces of other crystals ionisation energies were on average 0.8 eV too low in r²SCAN and 0.4 eV off in HSE06, and up to 1.7 and 1.1 too low. No slab in those tests had a U."}, "notes": ["The slab was started in the crystal's magnetic order, and no other was tried at the face.", "The band edges are the crystal's own, and leave out the face's states in the gap.", "The moments are sizes, for each element's outermost atoms, however deep those lie. Each is within a sphere whose radius is about 0.4 of its atom's shortest bond, so a change in that bond at the face changes the value by that alone.", "The cut breaks 9.2 Ta–O (1.99 Å) and 4.6 Co–O (2.09 Å) bonds per nm², for the two new faces together.", "The slab is bare and stoichiometric. A learned potential (PET-OMat) chose its cut and starting positions, from which r²SCAN+U relaxed it, with its middle held. A reconstruction may have been missed.", "The values leave out spin–orbit coupling.", "The remaining notes are on the crystal's structure and ground state.", "In our tests on oxides, the gap in r²SCAN with a U missed measured ones by 0.5 eV on average, and was about as often too wide as too narrow.", "r²SCAN+U can choose the wrong magnetic order, or give one to a crystal that really has none."], "caution": "Some of these results are doubtful; see the notes after them.", "structure": {"cell": {"a": 4.749, "c": 9.162}, "sites": [["Co", "2a", 0, 0, 0], ["Ta", "4e", 0, 0, 0.331], ["O", "4f", 0.3114, 0.3114, 0], ["O", "8j", 0.2954, 0.2954, 0.3231]], "relaxed_in": "r²SCAN+U (U = 2.3 eV on Co)", "starting_structure": "a measured one from the Crystallography Open Database", "slab": {"atoms": 108, "thickness_A": 28.5, "surface_cell": {"a": 4.75, "b": 9.16, "gamma": 90.0}}}, "values": {"surface_energy_J_per_m2": 1.26, "ionisation_energy_eV": 8.09, "electron_affinity_eV": 4.95, "gap_at_face_eV": 2.8, "filled_surface_states_above_valence_top_eV": 0.34, "tensile_surface_stress_averaged_over_directions_N_per_m": -0.1, "outer_atoms_move_out_from_slab_middle_A": {"O": 0.08}, "moment_within_spheres_of_topmost_atoms_μB": {"Co": 2.54}, "their_moment_within_spheres_in_the_crystal_μB": {"Co": 2.63}}, "ground_state": {"method": "r²SCAN+U", "program": "dft", "energy_above_hull_meV_per_atom": 0, "magnetic_order": "antiferromagnetic"}, "notes_on_the_results": {"notes": ["A calculation of the band edges in HSE06 failed.", "In the slab's middle, the orbitals that have a U started from the crystal's own filling. Near its faces they went on from a thinner slab's, which had started from that too. The free atoms were slightly shaken. Some or all of the outer Co ions ended in another filling than the crystal's. The outer ions' other fillings weren't searched, and one may lie lower."]}, "run_times": {"this_property": ["The learned potential PET-OMat, first guess at the structure, which DFT may not use (36 atoms): 10 s on 4 vCPUs (AMD EPYC).", "The learned potential PET-OMat, screening and relaxations of candidate slabs, 4 runs: from 68 s (at most 96 atoms, 1 face) to 17 min (at most 200 atoms, 9 faces) on 16 vCPUs, summing to 22 min.", "r²SCAN+U relaxation in a fixed cell, 9 runs (spin-polarised): from 98 s (36 atoms, 48 k-points, 6 steps) to 13 min (216 atoms, 4 k-points, cell with vacuum, 7 steps) on 16 vCPUs (AMD EPYC), summing to 47 min.", "r²SCAN+U single point, 12 runs (spin-polarised): from 20 s (36 atoms, 45 k-points) to 9.1 min (216 atoms, 6 k-points, cell with vacuum) on 16 vCPUs (AMD EPYC), summing to 29 min.", "r²SCAN+U single point with band energies, 4 runs (spin-polarised): from 21 s (36 atoms, 45 k-points, bands at 1 k-point) to 22 min (216 atoms, 6 k-points, bands at 14 k-points, cell with vacuum) on 16 vCPUs (AMD EPYC), summing to 36 min.", "r²SCAN+U single point with band energies (36 atoms, 12 k-points, bands at 1 k-point, spin-polarised): 29 s on 4 vCPUs (AMD EPYC).", "HSE06 single point with band energies (36 atoms, 12 k-points, bands at 3 k-points, spin-polarised): 88 s on 16 vCPUs (AMD EPYC).", "HSE06 single point, with its SCF unconverged (144 atoms, 2 k-points, spin-polarised, cell with vacuum): 33 min on 32 vCPUs (AMD EPYC).", "HSE06 single point, out of memory (144 atoms, 2 k-points, spin-polarised, cell with vacuum): 23 s on 16 vCPUs (AMD EPYC).", "HSE06 single point, unfinished, 2 runs (72 atoms, 6 k-points, spin-polarised, cell with vacuum): 15 h each on 16 vCPUs (AMD EPYC).", "Together these used 534 vCPU-hours.", "These runs were for 3 cuts of its faces together."]}}